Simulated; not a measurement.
{"formula": "Bi2BrF5", "space_group": "Immm", "property": "refractive index and optical absorption", "method": {"name": "r²SCAN by independent particles, moved to HSE06's gap, without excitons, local fields, phonons or spin–orbit coupling", "program": "dft", "known_error": "In our tests on 54 crystals with direct gaps over 1.2 eV, it missed the refractive index measured below the gap by 3% on average, while Abbe numbers were about a quarter too high, and absorption near the edge was often only half the measured."}, "notes": ["If p, d or f levels of Bi form a band edge, spin–orbit coupling mixes them, which can brighten a weak or forbidden transition, though not one that parity forbids, and can shrink the spread between polarisations.", "The onsets share the error of HSE06's gap. In our tests on 56 compounds of Tl, Pb or Bi, HSE06 without spin–orbit coupling missed the measured gap by 0.5 eV on average, and was usually too wide.", "Coordinates of k are in the reciprocal axes of the conventional cell.", "The remaining notes are on the crystal's structure and ground state.", "Without spin–orbit coupling, the gap in r²SCAN of a compound of Pb, Bi or Po can be far wider than the real one, as it is in PbTe and Bi₂Te₃.", "With spin–orbit coupling a gap in r²SCAN is usually too narrow, so it needn't be nearer the real one than the gap without."], "caution": "Some of these results are doubtful; see the notes after them.", "structure": {"cell": {"a": 3.9, "b": 7.196, "c": 9.411}, "sites": [["Bi", "4i", 0, 0, 0.2664], ["Br", "2b", 0, 0.5, 0.5], ["F", "2c", 0.5, 0.5, 0], ["F", "8l", 0, 0.3213, 0.1796]], "relaxed_in": "r²SCAN", "starting_structure": "a calculated one from the Alexandria database"}, "values": {"refractive_index_at_long_wavelengths": 2.01, "electronic_permittivity": 4.04, "refractive_index_at_589_nm": 2.07, "refractive_index_at_589_nm_by_polarisation": {"along a": 2.1, "along b": 1.89, "along c": 2.21}, "birefringence_at_long_wavelengths": 0.268, "birefringence_at_589_nm": 0.319, "abbe_number": 23, "onset_of_direct_absorption_at_1_per_μm_eV": 4.77, "onset_above_band_gap_eV": 0.2, "onset_of_direct_absorption_at_10_per_μm_eV": 4.93, "direct_absorption_at_589_nm_per_μm": 0, "efficiency_of_an_ideal_solar_cell_0.5_μm_thick_by_direct_absorption_percent": 0.0}, "ground_state": {"method": "r²SCAN", "program": "dft", "energy_above_hull_meV_per_atom": 34, "magnetic_order": "none"}, "notes_on_the_results": {"notes": ["Every transition is moved up by 0.67 eV, which makes the least direct gap 4.62 eV, as in HSE06. The band gap in HSE06 is 4.58 eV, and without phonons nothing is absorbed between the two.", "The transition across r²SCAN's least direct gap, at the zone-boundary point k = (0.5, 0, 0.5), is weak: its Kane energy 2|p|²/m is 0.02 eV, as a mean over polarisations (0.00 along a, 0.05 along b and 0.00 along c). The first transition at that point whose mean Kane energy is 1 eV or more lies 0.27 eV higher.", "Some polarisation reaches 1 per μm at 4.75 eV, and at 4.88 eV all of them do, a spread of 0.13 eV. By axis, it is first reached at 4.75 eV along a, 4.88 eV along b and 4.86 eV along c.", "Up to 12 eV, the mean ε₂, smoothed by 0.1 eV, has peaks of 7.0 at 5.6 eV, 5.2 at 6.9 eV and 5.0 at 8.0 eV.", "Spin–orbit coupling, which is left out, narrows the least direct gap by 1.00 eV, and may move the onsets by as much."]}, "run_times": {"this_property": ["HSE06 single point with band energies (8 atoms, 45 k-points, bands at 8 k-points): 11 s on 16 vCPUs (Intel Xeon).", "r²SCAN single point with independent-particle optics (8 atoms, 135 k-points, 64 bands, k·p interpolation between the k-points): 59 s on 4 vCPUs (Intel Xeon).", "r²SCAN single point with independent-particle optics (8 atoms, 135 k-points, 1 k-point for the optics, 16 empty bands): 11 s on 4 vCPUs (Intel Xeon).", "Together these used 7.6 vCPU-minutes."]}}